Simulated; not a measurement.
{"what": "The passage of one O atom through monolayer h-BN with a divacancy.", "series": ["Non-metal atoms through monolayer h-BN with a divacancy (the atom changes)", "O atoms through openings in monolayer h-BN (the opening changes)", "O atoms through sheets with a divacancy (the sheet changes)"], "method": "Plane-wave PAW DFT in VASP 6.6.1, with Gaussian smearing of 0.01 eV, and a correction of the energy for the cell's dipole. Structures, and every value that names no other method, are from r²SCAN+rVV10 on Γ alone, at its own lattice constant. Structures, paths and vibrations are on quicker settings (450 eV, coarser grids and softer datasets), and the values under energies are single points at 500 eV. At each minimum and top the next lower total moment was tried too. So was the next higher, if the free guest and the empty sheet have that much, if moments were opposed, or if the gap for turning a spin was under 1.2 eV. Where a low-lying state had two or more unpaired electrons on separate atoms, one start with those opposed was tried as well. The values of HSE06+D3(BJ), rev-vdW-DF2, RPBE+D3(0) are single points at those structures, from r²SCAN+rVV10's lowest spin state and any of another total within 0.4 eV, and not their own minima or saddles. D3 is added by the library dftd3, with no three-body term. The periodic cell is neutral, with one guest, and the sheet free-standing, with no substrate or field. Spin is collinear, with no spin–orbit coupling. Energies are static, with no zero-point or thermal terms, except where they say so.", "search": "The learned potential PET-MAD-S 1.6 proposed the structures: it dropped the atom on up to ten spots of each face (or of one, where they're alike) and put it at 16 random places in the sheet, all within 2.5 Å of the defect's middle. The minima and tops given here were then relaxed in r²SCAN+rVV10, with every atom free and the cell fixed, by our own optimiser. A hop's images were roughly relaxed across it, each with a spring to its proposed place, and its saddle was then converged with no spring. A saddle's order was tested only in the guest's own vibrations. The atom was also dropped into the widest channel in r²SCAN+rVV10 itself, and straight over the potential's best landing if that lay within the sheet and no other drop had reached it. The path is the lowest over all those hops, which may be joined through copies by symmetry. Hops that looked far lower than the highest weren't climbed. No path was tried on which the atom stays behind in place of one of the sheet's, or carries one away, so a lower route may exist.", "lab_check": "This kind missed its only measured barrier: r²SCAN+rVV10 gives 4.2 eV for H through flat graphene, four times the 1.0 eV that one lab infers for it (Sun et al., arXiv:1912.09220), perhaps of another process. H's binding to graphene is within 3% of a value inferred from its lifetime on graphite, and Si's bond in graphene's vacancy within 4% of its imaged length. Six of seven observed sites or moments are right. The exception is H on h-BN, which is seen on B in a thin film, and here rests unbonded. Nothing is checked for the chalcogenides, or for a barrier at a defect.", "known_errors": "The search can miss a lower path or minimum. Two random cases that were searched again, harder and from another seed, gave the same within 1 meV, which is too few to say how often. The cell's size is still untested for atoms. The other functionals are at the main one's lattice constant, so part of their spread is strain. In graphene and h-BN, RPBE gains about 0.8 eV for each Å by which the sheet's bonds lengthen in all, which can be most of a low barrier, and rev-vdW-DF2 a third of that. ", "definitions": "A minimum counts if the guest has pulled none of the sheet's atoms from its place and lies within 3.3 Å of the defect's axis, or else only where no other was found. A landing is the lowest such one that an atom dropped from that side relaxed into, which can lie within the sheet, or any lower one on the paths at over 0.5 Å from the middle on that side, if the way from there has the same top. A barrier is the path's top over that landing, so it leaves out the energy to get away again afterwards. The binding energy is the free atom's and the empty sheet's, less that of the deepest minimum that counts, which needn't lie on the path. A height is over the sheet's middle plane, as that lies about the atom. ", "empty_sheet": {"cell": "B35N35", "lattice_constant_A": 2.498, "faces_are_alike": true, "widest_straight_channel_radius_to_the_nuclei_A": 1.8, "buckling_A": 0.03, "cell_moment_muB": 0, "gap_between_the_cells_levels_at_Γ_eV": {"r²SCAN+rVV10": 2.36, "HSE06+D3(BJ)": 3.51}, "about": "It was relaxed from the lowest form that an earlier search, in our DFT code, had found from starts near the plain cut. One whose atoms have hopped to other sites could be lower.", "largest_move_as_the_opening_relaxed_A": 0.34}, "free_atom_moment_muB": {"r²SCAN+rVV10": 2.0, "HSE06+D3(BJ)": 2.0, "rev-vdW-DF2": 2.0, "RPBE+D3(0)": 2.0}, "outcome": "From above the atom relaxes as far as it does from below, so no barrier was found on the way in. What holds it back is the depth of its minimum. In r²SCAN+rVV10 the opening holds the atom 8.0 eV more tightly than the perfect sheet's face does, so getting away costs more than passing.", "energies": {"barrier_from_above_eV": {"r²SCAN+rVV10": 0.0}, "binding_energy_eV": {"r²SCAN+rVV10": 9.55, "HSE06+D3(BJ)": 9.42, "rev-vdW-DF2": 8.91, "RPBE+D3(0)": 8.4}, "deepest_minimum_over_half_a_molecule_of_O₂_eV": {"r²SCAN+rVV10": -6.75, "HSE06+D3(BJ)": -6.74, "rev-vdW-DF2": -5.85, "RPBE+D3(0)": -5.51}, "deepest_minimum_over_an_adatom_on_the_perfect_sheet_eV": {"r²SCAN+rVV10": -8.01, "HSE06+D3(BJ)": -8.02, "rev-vdW-DF2": -6.98, "RPBE+D3(0)": -6.79}}, "agreement": {"binding_energy": "The 4 functionals span 1.15 eV (12% of r²SCAN+rVV10's value), and agree on the sign."}, "landing_from_above": {"height_A": 0.03, "nearest_neighbours_A": {"B": [1.38, 1.38]}, "moment_in_the_guest's_paw_sphere_muB": 0.0, "guest_bader_charge_e": -1.59, "largest_move_of_a_sheet_atom_A": 0.45, "cell_moment_muB": 0, "largest_opposed_moments_in_the_atoms'_spheres_muB": {"r²SCAN+rVV10": [0.62, -0.62], "HSE06+D3(BJ)": [0.63, -0.63], "rev-vdW-DF2": [0.52, -0.52], "RPBE+D3(0)": [0.54, -0.54]}, "gap_between_the_cells_levels_at_Γ_eV": {"r²SCAN+rVV10": 1.88, "HSE06+D3(BJ)": 2.86}}, "held_in_the_widest_channel": {"about": "In r²SCAN+rVV10 on the quicker settings, with the atom held at the height at which that is narrowest, and all else roughly relaxed on a spring. It needn't be a minimum or a saddle.", "over_the_free_atom_eV": -7.9}, "structures": {"about": "Cartesian positions in Å, from r²SCAN+rVV10, of the guest and then of 24 of the sheet's atoms about its way.", "cell": [[14.99, 0.0, 0.0], [-7.495, 12.982, 0.0], [0.0, 0.0, 14.0]], "empty": ["B -1.98 2.48 0.00", "N -0.88 1.57 0.00", "N -1.92 3.93 0.01", "B 1.91 -3.95 0.01", "B 0.84 -1.61 0.00", "N 1.96 -2.52 0.01", "B 1.81 0.07 0.00", "N 3.16 -0.43 0.00", "B 0.48 2.24 -0.01", "N 1.76 1.56 -0.01", "N 0.55 3.78 -0.01", "B 3.23 -1.86 0.01", "B 4.38 0.32 0.00", "B 3.02 2.39 -0.01", "N 4.32 1.76 0.00", "N -4.36 -0.31 0.00", "N -3.00 -2.36 -0.01", "B -3.14 0.48 0.00", "N -1.80 -0.02 -0.01", "N -3.26 1.88 0.01", "B -0.56 -3.82 -0.01", "N 0.64 -4.62 0.00", "B -1.70 -1.53 -0.01", "N -0.47 -2.30 -0.01"], "landing_from_above": ["O 0.71 -0.41 0.03", "B -1.92 2.53 -0.07", "N -0.65 1.93 -0.14", "N -1.89 3.98 -0.05", "B 1.89 -3.97 0.04", "B 0.67 -1.79 0.03", "N 1.90 -2.53 0.05", "B 1.89 0.32 0.02", "N 3.14 -0.38 0.04", "B 0.63 2.49 -0.05", "N 1.87 1.76 0.00", "N 0.62 3.95 -0.04", "B 3.15 -1.82 0.05", "B 4.38 0.35 0.03", "B 3.12 2.50 0.01", "N 4.37 1.79 0.03", "N -4.39 -0.36 -0.05", "N -3.11 -2.52 -0.03", "B -3.15 0.40 -0.07", "N -2.00 -0.40 -0.12", "N -3.16 1.82 -0.05", "B -0.61 -3.95 0.03", "N 0.63 -4.68 0.04", "B -1.84 -1.79 -0.04", "N -0.59 -2.50 0.01"]}, "run_times": ["r²SCAN+rVV10 relaxations of the perfect sheet's unit in VASP, at eight lattice constants (2 atoms): 412 s on 8 vCPUs (AMD EPYC).", "r²SCAN+rVV10 relaxation in VASP, with any trials of other spin states, 6 runs (70 to 71 atoms): 876 to 13,471 s each on 16 vCPUs (AMD EPYC, Intel Xeon).", "a search for resting places and paths, by the learned potential PET-MAD-S 1.6 (71 atoms): 140 s on 8 vCPUs (AMD EPYC).", "r²SCAN+rVV10 relaxation of one image across its path, in VASP (71 atoms): 3,469 s on 16 vCPUs (AMD EPYC).", "single points in VASP, with any trials of other spin states, by r²SCAN+rVV10, rev-vdW-DF2, RPBE+D3(0), 2 runs (70 to 71 atoms): 2,018 to 3,489 s each on 16 vCPUs (AMD EPYC, Intel Xeon).", "single points in VASP, with any trials of other spin states, by r²SCAN+rVV10, HSE06+D3(BJ), 2 runs (70 to 71 atoms): 473 to 1,516 s each on 32 vCPUs (AMD EPYC).", "single points in VASP, with any trials of other spin states, by r²SCAN+rVV10, rev-vdW-DF2, RPBE+D3(0), 2 runs (1 to 2 atoms): 364 to 375 s each on 8 vCPUs (AMD EPYC, Intel Xeon).", "single points in VASP, with any trials of other spin states, by r²SCAN+rVV10, HSE06+D3(BJ), 2 runs (1 to 2 atoms): 312 to 446 s each on 8 vCPUs (AMD EPYC).", "single points in VASP, with any trials of other spin states, by r²SCAN+rVV10 (1 atoms): 135 s on 8 vCPUs (AMD EPYC).", "r²SCAN+rVV10 relaxation in VASP, with any trials of other spin states (2 atoms): 500 s on 8 vCPUs (AMD EPYC)."]}